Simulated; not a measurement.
{"property": "adsorption energy", "adsorbate": "AlMe2(OiPr)", "adsorbate_name": "isopropoxodimethylaluminium", "adsorbate_formula": "C5H13AlO", "surface": "bare cubic TaN(100), distorted", "series": ["Adsorption of compounds of Al on bare cubic TaN(100), distorted, changing the ligands"], "definition": "The energy of the slab with one adsorbate, less those of the relaxed clean slab and the free adsorbate, so that a negative one means binding. It has no zero-point, thermal or spin–orbit term.", "method": "Plane-wave PAW DFT, with a dipole correction and Gaussian smearing of 0.2 eV, extrapolated to none. r²SCAN+rVV10 relaxed the slabs at a cutoff of 570 eV with a Γ-centred 3×3 mesh. rev-vdW-DF2 and vdW-DF2 each relaxed the lowest structure and its references again, with no search of its own (so a looser form may be lower in it) and with the slab scaled to its own lattice, at 510 eV (570 for vdW-DF2). The free adsorbate is in a box, at Γ with 0.01 eV of smearing, relaxed from a conformer that the learned potential OrbMol chose. The DFT code's cutoffs are the middle of a smooth edge, and its single points have its search for lower electronic states. The slab's runs have no spin.", "slab": "The slab was cut from the bulk crystal, with 3 atomic layers. The lowest is held at the bulk's places. The best arrangements from annealing with the learned potential PET-MAD-S were at most 0.01 eV lower in DFT. Its cell has 48 Ta and 48 N, and one adsorbate on one side, which is 0.65 per nm².", "search": "The learned potential PET-MAD with D3 and another learned potential proposed poses from 240 starts and 48 further moves. DFT took a few steps in 10 trials, and went on to relax 4. The search was for the whole molecule, and didn't look for its reactions, whose products may lie much lower. Starts were put in contact, so a barrier may lie between the gas and a structure here.", "known_errors": "Against 5 measured energies of small molecules on RuO₂, IrO₂ and TiN, r²SCAN+rVV10 failed our check. It missed them by 0.47 eV on average (41% of their mean), mostly binding too strongly. The other methods' errors in the energies were 31% in rev-vdW-DF2, 17% in vdW-DF2 and 36% in RPBE. None of those adsorbates had Al. Against the RPA on its own structures, on Cu, Ru, Mo and TiN, r²SCAN+rVV10 bound molecules more strongly by 0.42 eV on average (44%, in 38 cases), and atoms and radicals by 0.45 eV (12%, in 17). rev-vdW-DF2 did so by 21% and 13%. In 70 random cases, two searches that were at least as thorough as this one differed by over 0.05 eV in five (by up to 1.2 eV, or about 50%), and in a sixth only one of them found a minimum with the molecule whole. So a lower structure is missed in a few per cent or more. In 25 cases, 1.3 to 2 times the area moved the energy by 0.02 eV on average (1%), and 0.19 at most. On ten metallic faces two more held layers moved CO's and O's energies by 0.06 eV on average (2%), and by 0.13 at most. ", "notes": ["Real cubic TaN has vacancies. This perfect, thin slab distorts, which lifts one top N in four and lowers the energy by about 0.17 eV for each top Ta. That pattern is this cell's, not a measured one, and an adsorbate can change it.", "The energies count from a single molecule, but its vapour can be largely dimers or larger clusters, from which it would bind less strongly.", "The energies here count from a higher, metastable form."], "adsorption_energy_eV": {"r²SCAN+rVV10": -3.4, "rev-vdW-DF2": -2.89, "vdW-DF2": -2.51}, "agreement": "The 3 functionals agree on the sign. They span 0.89 eV, or 26% of r²SCAN+rVV10's value.", "log10_of_the_desorption_rate_per_s": {"about": "Only an estimate, which takes the binding energy for the barrier. Its prefactor of 1e16 per second is assumed, and could be off by two or three powers of ten. Each 0.1 eV of error in the energy is about another, and r²SCAN+rVV10 mostly binds too strongly, so the true rate is probably higher, and may lie outside the range. A reaction may come first.", "150 °C": {"r²SCAN+rVV10": -24, "range_over_the_functionals": [-24, -14]}, "300 °C": {"r²SCAN+rVV10": -14, "range_over_the_functionals": [-14, -6]}}, "in_r²SCAN+rVV10": {"geometry": {"about": "A bond here is a distance within 0.4 Å of the sum of two covalent radii, or 0.3 Å with H.", "binding": "Its O is bonded to 1 Ta of the surface; its Al is bonded to 1 N of the surface; 1 of its C is bonded to 1 Ta of the surface; 1 of its H is bonded to 1 Ta of the surface.", "bonds_to_the_surface": {"adsorbate O (which had bonds to 1 C and 1 Al) to surface Ta (which had 5 N among its neighbours)": {"ang": [2.14], "bond_index_ICOBI": [0.46]}, "adsorbate Al (which had bonds to 2 C and 1 O) to surface N (which had bonds to 5 Ta)": {"ang": [1.87], "bond_index_ICOBI": [0.64]}, "adsorbate C (which had bonds to 1 Al and 3 H) to surface Ta (which had 5 N among its neighbours)": {"ang": [2.59], "bond_index_ICOBI": [0.25]}, "adsorbate H (which had bonds to 1 C) to surface Ta (which had 5 N among its neighbours)": {"ang": [2.31], "bond_index_ICOBI": [0.04]}}, "height_of_its_lowest_O_over_the_outermost_N_ang": 1.5, "its_most_changed_bonds_free_and_adsorbed_ang": {"Al–O": [[1.698, 1.821]], "Al–C": [[1.949, 2.023], [1.94, 1.952]], "C–O": [[1.416, 1.444]]}, "largest_move_in_the_slab_but_for_H_ang": {"N": 0.32}, "shortest_distance_to_its_periodic_images_ang": 6.21}, "parts_of_the_energy_eV": {"straining_the_slab": 0.46, "straining_the_adsorbate": 1.11, "between_its_periodic_images_without_the_slab": 0.0, "joining_the_two_in_those_shapes": -4.97}, "rVV10's_term_within_the_whole_eV": -0.66, "bader_charges_e": {"net_on_the_adsorbate's_atoms": 0.09, "at_its_closest_bonds_before_and_after": {"adsorbate O (which had bonds to 1 C and 1 Al)": [-1.43, -1.37], "adsorbate Al (which had bonds to 2 C and 1 O)": [2.4, 2.46], "surface N (which had bonds to 5 Ta)": [-1.67, -1.88], "adsorbate C (which had bonds to 1 Al and 3 H)": [-0.75, -0.8]}}, "dipole_of_the_free_adsorbate_debye": 0.88, "work_function_clean_and_covered_eV": [3.35, 3.1], "d_band_centre_of_the_clean_site_from_the_fermi_level_eV": {"Ta": 0.54}, "other_relaxed_structures": [{"binding": "Its O is bonded to 1 Ta of the surface; its Al is bonded to 1 N of the surface; 1 of its C is bonded to 1 Ta of the surface; 1 of its H is bonded to 1 Ta of the surface.", "closest_bonds": ["adsorbate O (which had bonds to 1 C and 1 Al) to surface Ta (which had 5 N among its neighbours), 2.15 Å", "adsorbate Al (which had bonds to 2 C and 1 O) to surface N (which had bonds to 5 Ta), 1.86 Å"], "energy_from_the_same_zero_eV": -3.33}], "structure": {"about": "In Å, from the slab's nearest atom, with z along the outward normal.", "cell_ang": [[12.409, 0.0, 0.0], [0.0, 12.409, 0.0], [0.0, 0.0, 29.0]], "adsorbate": ["Al -0.76 0.03 1.71", "C 0.31 -0.08 3.34", "H 0.96 0.79 3.43", "H 0.96 -0.96 3.34", "H -0.29 -0.13 4.26", "C -1.89 1.70 1.72", "H -1.25 2.41 2.24", "H -2.63 1.32 2.44", "H -2.53 2.33 1.08", "C -3.38 -1.51 3.10", "C -2.50 -2.32 2.18", "C -1.53 -3.23 2.92", "O -1.77 -1.44 1.30", "H -3.99 -2.17 3.72", "H -4.05 -0.87 2.53", "H -2.78 -0.89 3.77", "H -3.13 -2.93 1.53", "H -0.88 -3.75 2.21", "H -0.90 -2.65 3.60", "H -2.08 -3.97 3.50"], "nearest_atoms_of_the_slab": ["N 0.00 0.00 0.00", "Ta -1.62 -1.48 -0.83", "N -3.26 3.10 -0.86", "Ta -1.60 1.45 -0.84", "N -3.25 -3.11 -0.85", "N -3.34 0.00 -0.83", "N -0.12 -3.13 -0.65", "N -0.13 3.11 -0.63", "Ta -4.97 1.61 -0.95", "Ta -1.60 4.74 -0.94", "Ta -4.96 -1.62 -0.95", "Ta -1.59 -4.76 -0.95", "Ta -4.95 -4.60 -0.95", "N -0.18 -6.21 -0.22", "Ta 1.27 1.44 -0.94", "Ta 1.26 -1.45 -0.93", "N -6.35 -3.11 -0.27", "Ta -4.95 4.59 -0.95"]}}, "as_the_other_functionals_relaxed_it": {"rev-vdW-DF2": {"lattice_longer_by_percent": 0.4, "bond_from_its_O_to_Ta_ang": 2.15}, "vdW-DF2": {"lattice_longer_by_percent": 2.9, "binding": "Its O is bonded to 1 Ta of the surface; its Al is bonded to 1 N of the surface.", "bond_from_its_O_to_Ta_ang": 2.18, "note": "Relaxed again without the adsorbate, its slab ended 0.05 eV below its first form in this functional, and its energies count from that lower one."}}, "orbital_levels_from_the_vacuum_eV": {"about": "An empty level within 1.2 eV of the vacuum is left out.", "r²SCAN+rVV10": {"free_adsorbate": {"highest_filled": -6.43}}}, "runs_below": "They are those on the slab with its adsorbate, and any that ran out of memory. The references' had like inputs, and are left out with their warnings. The first steps were stopped after six on purpose, which the DFT code can call a failure.", "run_times": ["run in the DFT code that needed more memory, 5 runs: 39 to 279 s each on 8 vCPUs (AMD EPYC).", "relaxations with a learned potential, and not DFT (116 atoms): 21 s on one shared H100.", "search for poses with the learned potential PET-MAD-S 1.6.0 and D3 (116 atoms): 1,789 s on 16 vCPUs (AMD EPYC).", "r²SCAN+rVV10 first steps from several poses in the DFT code, 3 runs (116 atoms): 2,104 to 3,497 s each on 16 vCPUs (AMD EPYC).", "r²SCAN+rVV10 relaxation, 4 runs (116 atoms): 877 to 3,735 s each on 16 vCPUs (AMD EPYC).", "run in the DFT code that needed more memory, 2 runs: 624 to 973 s each on 16 vCPUs (AMD EPYC).", "r²SCAN+rVV10 single point (116 atoms): 700 s on 32 vCPUs (AMD EPYC).", "r²SCAN+rVV10 single point (116 atoms): 834 s on 16 vCPUs (AMD EPYC).", "rev-vdW-DF2 relaxation (116 atoms): 1,418 s on 16 vCPUs (AMD EPYC).", "rev-vdW-DF2 single point (116 atoms): 195 s on 16 vCPUs (AMD EPYC).", "vdW-DF2 relaxation (116 atoms): 2,659 s on 16 vCPUs (AMD EPYC).", "vdW-DF2 single point (116 atoms): 331 s on 16 vCPUs (AMD EPYC)."]}